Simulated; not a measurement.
{"formula": "Ti4GeSi7", "space_group": "I2_12_12_1", "property": "dilute substitutional solute", "of": {"solute": "C", "on_the_site_of": "Si"}, "method": {"name": "r²SCAN supercell, relaxed in a fixed cell and corrected for its strain", "program": "dft", "known_error": "In pure non-magnetic metals, plain r²SCAN missed 22 measured heats of solution by 0.13 eV on average and up to 0.5, 32 changes of volume by 0.6 Å³ and up to 3.8, with transition metals' the worst, and 18 bindings with a vacancy by 0.07 eV and up to 0.2, and all three heats at saturation were 0.3 to 0.7 eV too high; no compound was checked."}, "notes": ["No site between the atoms was calculated, and C usually prefers one in a metal. Each relaxation kept its starting symmetry, so a lower form with less would have been missed. Zero-point motion and the entropy of vibrations are left out.", "An element's sites are numbered in the order in which the structure lists them."], "structure": {"cell": {"a": 8.28, "b": 8.553, "c": 9.618}, "sites": [["Ti", "4a", 0.2494, 0, 0.25], ["Ti", "4b", 0.25, 0.5006, 0], ["Ti", "4c", 0, 0.25, 0.3747], ["Ti", "4c", 0, 0.25, 0.8766], ["Ge", "4a", 0.5862, 0, 0.25], ["Si", "4a", 0.9164, 0, 0.25], ["Si", "8d", 0.0894, 0.0015, 0.0031], ["Si", "8d", 0.1624, 0.2509, 0.1257], ["Si", "8d", 0.1633, 0.2461, 0.6218]], "relaxed_in": "r²SCAN", "starting_structure": "an ordered model of a disordered alloy, made by putting other elements into a structure from the Materials Project or the Crystallography Open Database and relaxing it with the learned potential PET-OMat"}, "values": {"replaces": "Si", "site": ["Si", "8d", 0.1633, 0.2461, 0.6218], "heat_of_solution_from_its_element_eV": 3.09, "chemical_potential_of_the_replaced_atom_for_that_heat_from_its_element_eV": -0.05, "heat_of_solution_at_saturation_eV": 3.64, "change_of_volume_Å3_per_solute_atom": -5.7}, "ground_state": {"method": "r²SCAN", "program": "dft", "energy_above_hull_meV_per_atom": 45, "magnetic_order": "none"}, "notes_on_the_results": {"notes": ["One atom of C took the place of one of Si in a supercell of 96 atoms that repeats every 11.9 Å, and the atoms were relaxed in the fixed cell. Each of four unlike sites was calculated.", "Its heat of solution on Si4 is 3.09 eV, counted from graphite (space group P6_3/mmc). That is for the growth of the host that favours the solute most, with a chemical potential, counted from the element at 0 K, of −0.05 eV for Si, in equilibrium with elemental Ge and solid TiSi from the Materials Project. It would be 3.17 eV on Si2, 3.21 eV on Si3 and 3.22 eV on Si1. At saturation the heat on Si4 is 3.64 eV, with chemical potentials, counted from the elements at 0 K, of −0.55 eV for C and −0.05 eV for Si, in equilibrium with elemental Ge, solid TiSi from the Materials Project and solid SiC from the Materials Project. The higher that is, the less dissolves there. The other elements' sites weren't calculated, and may be cheaper. The host lies 45 meV per atom above its competing phases, which set the chemical potentials. Its own atoms' are on average that much higher, and one element's may be several times that, which would shift the heats.", "Relaxing moves the nearest atoms: 4 Si by between 0.15 Å inwards and 0.04 Å outwards; 5 Ti by between 0.19 Å inwards and 0.06 Å outwards; 1 Ge by 0.02 Å inwards. By the cell's stress and the host's bulk modulus, each atom of C would shrink the crystal by 5.7 Å³, or 40% of a mean atom's volume. No moment was put on the solute."]}, "run_times": {"this_property": ["Choice of a supercell: 1 s on 16 vCPUs (AMD EPYC).", "r²SCAN single point (24 atoms, 500 k-points): 2.1 min on 4 vCPUs (Intel Xeon 6975P-C).", "r²SCAN single point, 2 runs (24 atoms, 500 k-points): 4 s each on one H100 GPU.", "r²SCAN single point, 8 runs (96 atoms): from 2.1 min (16 k-points, spin-polarised) to 7.2 min (5×5×5 k-mesh) on 16 vCPUs (AMD EPYC), summing to 36 min.", "r²SCAN relaxation in a fixed cell, 8 runs (96 atoms, 16 k-points): from 80 s (4 steps) to 5.3 min (10 steps) on 16 vCPUs (AMD EPYC), summing to 21 min.", "Together these used 15 vCPU-hours and 8 s of an H100.", "Its runs, timed or not, include those on the perfect crystal, but not any shared ones behind its elements' energies and its competing phases."]}}